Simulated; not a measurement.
{"formula": "CH7CuN9", "space_group": "C2/c", "property": "pair of antisites", "of": {"defect": "C and N on each other's sites", "charge": 0}, "method": {"name": "r²SCAN+rVV10 supercell, relaxed in a fixed cell", "program": "dft", "known_error": "It wasn't checked against measurement; in our tests larger cells changed it by up to 0.52 eV, and may change it by more where the two atoms aren't neighbours or leave their sites."}, "notes": ["Two nearby atoms of unlike elements, from among C and N, were exchanged in an antiferromagnetic supercell of 108 atoms that repeats every 10.3 Å, and all atoms were relaxed in the fixed cell.", "Only the neutral defect was calculated, though in a crystal with a gap a charged one may cost less.", "An element's sites are numbered in the order in which the structure lists them.", "The remaining notes are on the crystal's structure and ground state.", "r²SCAN makes azides too stable beside N₂. So an azide can seem stable though the real one would release energy by giving off N₂.", "Without a U, the gap in r²SCAN+rVV10 of a compound with moments on an open d shell can be several times too narrow.", "r²SCAN+rVV10 can choose the wrong magnetic order, or give one to a crystal that really has none."], "structure": {"cell": {"a": 11.586, "b": 5.663, "c": 10.769, "beta": 114.98}, "sites": [["Cu", "4c", 0.25, 0.25, 0], ["C", "4e", 0, 0.7717, 0.25], ["N", "4a", 0, 0, 0], ["N", "8f", 0.0544, 0.4125, 0.3036], ["N", "8f", 0.0913, 0.3629, 0.8392], ["N", "8f", 0.1111, -0.0008, 0.0646], ["N", "8f", 0.2379, 0.4847, 0.6167], ["H", "4e", 0, 0.9619, 0.25], ["H", "8f", 0.1535, 0.3965, 0.5765], ["H", "8f", 0.1949, 0.1415, 0.3715], ["H", "8f", 0.2548, 0.463, 0.2135]], "relaxed_in": "r²SCAN+rVV10", "starting_structure": "a measured one from the Crystallography Open Database"}, "values": {"energy_to_exchange_two_nearby_atoms_eV": 0.12}, "ground_state": {"method": "r²SCAN+rVV10", "program": "dft", "energy_above_hull_meV_per_atom": 209, "magnetic_order": "antiferromagnetic"}, "notes_on_the_results": {"notes": ["The cheapest pair is C–N1 (2.99 Å), whose exchange takes 0.12 eV.", "The mean distance to the atoms that were nearest to each site goes from 1.08 to 2.70 Å with N on C's site (1 H) and from 1.18 to 1.23 Å with C on N1's site (2 N). The distances that shorten by 0.4 Å or more, to under 3.6 Å, are 1 H–N from 2.80 to 1.01 Å, 1 Cu–H from 4.99 to 2.81 Å, 1 C–H from 2.70 to 1.88 Å, 2 H–N from 2.88 to 2.11 Å, 1 H–N from 3.45 to 2.47 Å, 2 H–N from 3.29 to 2.56 Å and 34 more, which may include new bonds. In all, 5 H move by 0.9 to 2.2 Å.", "The crystal's gap in r²SCAN+rVV10 is 1.15 eV, and the swap leaves no level deep in it, and no free electrons or holes. Its empty levels lie down to about 0.1 eV under the conduction band.", "A learned potential (PET-OMat) finds the crystal itself ready to distort, which may be its own error, so DFT started from the undistorted crystal. Other minima weren't looked for, and one may be lower. Also relaxed: C–N3 (1.33 Å), 0.87 eV higher; C–N2 (2.14 Å), 1.93 eV higher; C–N4 (3.34 Å), 2.23 eV higher; C–N4 (3.08 Å), 2.33 eV higher; C–N5 (3.08 Å), 4.04 eV higher. The relaxation kept any symmetry that the pair has, which may be all that stops its atoms from going back."]}, "run_times": {"this_property": ["The learned potential PET-OMat, relaxations of a supercell with an antisite pair (108 atoms, 6 defect positions): 3.9 min on 16 vCPUs (AMD EPYC).", "r²SCAN+rVV10 relaxation in a fixed cell, 7 runs (108 atoms, 9 k-points, spin-polarised): from 59 s (7 steps) to 5.8 min (44 steps) on 16 vCPUs (AMD EPYC), summing to 19 min.", "r²SCAN+rVV10 single point, 4 runs (spin-polarised): from 11 s (36 atoms, 81 k-points) to 75 s (108 atoms, 3×3×3 k-mesh) on 16 vCPUs (AMD EPYC), summing to 3.0 min.", "Together these used 6.8 vCPU-hours.", "Its runs, timed or not, include those on the perfect crystal."]}}